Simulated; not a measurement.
{"formula": "ErZnIn", "space_group": "P6_3/mmc", "property": "orbital make-up of the electronic states", "method": {"name": "r²SCAN, with Löwdin's projections of the states", "program": "our DFT code", "known_error": "In our tests on 61 crystals, our DFT code and VASP agreed within 0.05 eV on a centre and 1 point on a share nine times in ten, but another choice of orbitals often changes a share by 10 to 60% of itself, and typically moves a centre by 0.1 eV, or by 0.3 for an early metal's d and 0.7 for a metal's p."}, "notes": ["Our DFT code projects the states on free atoms' orbitals, made orthogonal by Löwdin's method, and our own script averages over energy, so counts and shares are approximate.", "A shell's centre is the mean energy of the middle 80% of its filled states, over all its element's atoms, and its marks are the means around their 10% and 90% points. Its count includes its share of the bonds, so a formally empty shell has one too.", "In our tests against measurement (in arXiv:1505.05245 and arXiv:2007.11150), r²SCAN put the d states of Zn and Cd 1.6 to 3.2 eV too high.", "Energies are from the Fermi level, and states are counted down to −17 eV. A shell may have gaps between its marks, so its centre is a mean and needn't be a level. Weight in a distant band can pull a mark far out, and the centre too.", "Densities of states are of both spins, and are converged to about 5%, except beside narrow peaks and in dips. Those at the Fermi level are averaged over about 0.1 eV, so beside a steep edge they take in its tail.", "The rest of the states lies in shells that aren't named, such as most elements' outer s, or in no orbital, as between the atoms. Most metals' empty p shells aren't projected on, so their neighbours' counts and shares take in part of that weight.", "The d shell of Er is wide enough to take in part of the neighbours' states, so its weight in the filled states and at the Fermi level can be too high.", "These states are calculated without spin–orbit coupling, which would split In 5p.", "The remaining notes are on the crystal's structure and ground state.", "A real form can lie above another if it is made at high pressure or temperature. DFT can also misrank two forms, as r²SCAN puts rutile above anatase, and hcp Co above bcc.", "Er is calculated as trivalent, with its 4f electrons held in the core, so their moment and levels are left out. Its PAW file is pslibrary's, regenerated with an added f projector that was set by agreement with VASP."], "caution": "The crystal's structure or ground state is in some doubt; see the notes after the results.", "structure": {"cell": {"a": 4.597, "c": 7.17}, "sites": [["Er", "2a", 0, 0, 0], ["Zn", "2c", "1/3", "2/3", 0.25], ["In", "2d", "1/3", "2/3", 0.75]], "relaxed_in": "r²SCAN", "starting_structure": "a calculated one from the Materials Project"}, "values": {"filled_shells": {"Er 5d": {"electrons_per_atom": 2.3, "centre_eV": -2.07, "lower_mark_eV": -6.1, "upper_mark_eV": -0.2}, "Zn 3d": {"electrons_per_atom": 9.9, "centre_eV": -7.47, "lower_mark_eV": -7.7, "upper_mark_eV": -7.3}, "In 5s": {"electrons_per_atom": 1.2, "centre_eV": -6.12, "lower_mark_eV": -8.1, "upper_mark_eV": -2.9}, "In 5p": {"electrons_per_atom": 2.9, "centre_eV": -2.29, "lower_mark_eV": -5.9, "upper_mark_eV": -0.5}}, "states_at_the_fermi_level_per_eV_per_atom": 0.59, "mean_states_per_eV_per_atom_in_ranges_from_the_fermi_level": {"−1.5 to 0 eV": 0.56, "−0.3 to 0 eV": 0.66, "0 to 0.3 eV": 0.35, "0 to 1.5 eV": 0.35}, "shares_at_the_fermi_level_percent": {"Er 5d": 68, "In 5p": 22, "Zn 3d": 1, "the rest": 8}, "states_at_the_fermi_level_per_eV_per_atom_of_its_element": {"Er 5d": 1.19, "Zn 3d": 0.021, "In 5s": 0.009, "In 5p": 0.4}}, "ground_state": {"method": "r²SCAN", "program": "our DFT code", "energy_above_hull_meV_per_atom": 53, "magnetic_order_without_4f_moments": "none"}, "notes_on_the_results": {"notes": ["Within 1.5 eV of the Fermi level the density of states, per eV and atom and averaged over about 0.1 eV, is highest (0.67) at −0.10 eV. It stays above half of that from −2.33 to +0.13 eV, which reaches beyond those 1.5 eV. Within 1.5 eV of the Fermi level it is lowest (0.25) at +1.40 eV.", "The remaining notes are on the crystal's structure and ground state.", "The crystal lies 53 meV per atom above another structure of this formula, one built by analogy with a form of ErZnGa, in space group P6_3mc."]}, "run_times": {"this_property": ["Our DFT code, r²SCAN single point with density of states (6 atoms, 405 k-points, 2,601-point k-mesh for the density of states): 19 s on 4 vCPUs (AMD EPYC)."]}}